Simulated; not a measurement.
{"formula": "Ce2(CN2)NCl", "space_group": "Cmmm", "property": "magnetic ordering temperature, exchange couplings and magnons", "method": {"name": "r²SCAN linear response, with a classical Monte Carlo", "program": "The DFT code and UppASD 6.0.2", "known_error": "Our tests had too few crystals with such spins to give its error."}, "notes": ["These values belong to the calculated collinear order, which may well not be the real one, and another order would have others.", "The spins are turned slightly, with all the electrons free to relax, and the energy is mapped on E = −Σ J e·e over pairs of unit vectors, so a positive J favours parallel spins.", "The response is on a k-mesh of 60 points, with 292 empty bands and a smearing of 0.05 eV.", "The Curie–Weiss temperature is much rougher than an ordering temperature, and can have the wrong sign where couplings compete.", "With the same couplings, quantum spins S would have mean-field and Curie–Weiss temperatures (S + 1)/S times as large as these classical ones.", "An element's sites are numbered as they come in the structure.", "The remaining notes are on the crystal's structure and ground state.", "r²SCAN leaves the 4f electron of trivalent Ce at the Fermi level, which can make an insulator a metal. A partly filled 4f shell has several states in r²SCAN, and a calculation can end in one that is up to 0.1 eV per atom above the lowest.", "Beside the open 4f shell of trivalent Ce, Eu or Yb, the gap in r²SCAN usually opens at the 4f levels, and was 4 to 8 times too narrow in our tests on five oxides.", "r²SCAN can choose the wrong magnetic order, or give one to a crystal that really has none."], "caution": "Some of these results are doubtful; see the notes after them.", "values": {"curie_temperature_K": null}, "structure": {"cell": {"a": 9.445, "b": 13.356, "c": 3.887}, "sites": [["Ce", "4g", 0.2101, 0, 0], ["Ce", "4j", 0, 0.3649, 0.5], ["C", "4e", 0.25, 0.25, 0], ["N", "4h", 0.3438, 0, 0.5], ["N", "8p", 0.173, 0.3238, 0], ["Cl", "4j", 0, 0.1232, 0.5]], "relaxed_in": "r²SCAN", "starting_structure": "a measured one from the Crystallography Open Database"}, "ground_state": {"method": "r²SCAN", "program": "dft", "energy_above_hull_meV_per_atom": 0, "magnetic_order": "ferromagnetic", "kind_of_order_is_decided_in_this_method": false}, "notes_on_the_results": {"notes": ["Because of the f moments of Ce, none of the figures below is given as a value.", "In this calculation it is an insulator. That is judged on a k-mesh, between whose points so narrow a gap may close. Its spins are Ce1 1.01 and Ce2 0.98 μB, with what they induce around them. Spin–orbit coupling is left out, and the functional describes the f moments of Ce badly, so what follows may be far from the truth.", "The chief couplings in meV, each with the first atom's number of such neighbours: Ce2–Ce2 −3.61 (1 at 3.61 Å), +3.36 (2 at 3.89 Å); Ce1–Ce2 +1.24 (4 at 3.81 Å), +0.17 (2 at 5.61 Å), +0.08 (2 at 5.61 Å), +0.34 (2 at 6.69 Å), +0.04 (2 at 6.69 Å); Ce1–Ce1 +0.97 (2 at 3.89 Å), +2.08 (1 at 3.97 Å). They are chosen by strength, number and nearness, and the strongest left out is Ce2–Ce2 +0.44 (2 at 5.30 Å).", "All of one atom's couplings add up to: Ce1 +10.6, Ce2 +10.3 meV. The model fades them out between 7 and 14 Å, and each sum is of the faded ones, though the chief couplings are given whole.", "In the model this order is stable against every small turn, so no spiral, canting or other order lies lower.", "In a classical Monte Carlo (UppASD) it orders at 26 K, against 40 K in mean field. The Curie–Weiss temperature is +40 K.", "Magnons, by UppASD's linear spin-wave theory without anisotropy: their band is 45 meV wide, and the stiffness D of ħω = Dq² is 34 meV Å², the geometric mean of three principal values that run from 6.6 to 120. That is an exchange stiffness A of 0.22 pJ/m.", "In our tests this response put near neighbours' couplings up to about 4 meV too far in favour of the order that it started from. With couplings as weak as these, that can decide whether the order is stable, and raise its temperature and its magnons' energies and speeds.", "The remaining notes are on the crystal's structure and ground state.", "The magnetic order is undecided, since an order that lay near or below parallel spins in rougher runs has no final run on this structure.", "A distortion to a lower symmetry shifts atoms by up to 0.02 Å, which is averaged out in the structure that is given."]}, "run_times": {"this_property": ["r²SCAN single point (28 atoms, 36 k-points, spin-polarised, light settings): 1.9 min on 16 vCPUs (AMD EPYC).", "r²SCAN single point with exchange couplings (28 atoms, 60 k-points, spin-polarised): 30 min on 16 vCPUs (AMD EPYC).", "UppASD, classical Heisenberg Monte Carlo temperature scan with the model's ground state and spin waves (8 spins and 754 couplings per cell, supercells of some thousands of spins): 29 s on 16 vCPUs (AMD EPYC).", "Together these used 8.6 vCPU-hours."]}}